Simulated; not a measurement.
{"formula": "AgSbTeO6", "space_group": "P-31c", "property": "Mössbauer parameters", "of": {"nucleus": "121Sb"}, "method": {"name": "r²SCAN", "program": "dft", "known_error": "In our tests its isomer shifts missed 16 measured ones by 0.5 mm/s on average, and its quadrupole couplings missed 83 measured ones of various elements, three of them Sb's, by 10% in the median."}, "notes": ["The parameters are for atoms at rest. Velocities are for the γ ray of 37.13 keV. The coupling is eQVzz, for the ground level's tabulated quadrupole moment Q of −543 mb (Stone, IAEA, INDC(NDS)-0833, 2021).", "The isomer shift is against InSb, from the density at the nucleus by a straight line that is fitted to the measured shifts of 16 sites. In our tests that line put InSb itself at +0.47 mm/s, and not at zero. How well it ranks similar crystals hasn't been tested.", "Spin–orbit coupling is left out, which can move the gradients at and beside Sb and Te. In our tests it moved some heavy elements' by next to nothing, and Bi's in Bi₂Se₃ by over half.", "The remaining notes are on the crystal's structure and ground state.", "r²SCAN puts Cu's and Ag's filled d levels too high, so such a compound's gap is typically 0.8 to 1.5 eV too narrow, and can close."], "values": {"sites": {"Sb": {"isomer_shift_mm_per_s": 7.57, "quadrupole_coupling_mm_per_s": -2.67, "Vzz_1e21_V_per_m2": 6.1, "asymmetry": 0, "Vzz_axis": "along c"}}}, "structure": {"cell": {"a": 5.25, "c": 10.4}, "sites": [["Ag", "2b", 0, 0, 0], ["Sb", "2c", "1/3", "2/3", 0.25], ["Te", "2d", "2/3", "1/3", 0.25], ["O", "12i", 0.0082, 0.3812, 0.6455]], "relaxed_in": "r²SCAN", "starting_structure": "a calculated one from the Alexandria database"}, "ground_state": {"method": "r²SCAN", "program": "dft", "energy_above_hull_meV_per_atom": 0, "magnetic_order": "none"}, "notes_on_the_results": {"notes": ["By Löwdin's projections, Sb's valence shell holds 1.02 s and 1.74 p electrons, of which the p orbital along the axis of Vzz holds 0.56 electrons, and the two across it 0.59 each on average. These counts move charge from anions to cations, so they compare only between sites with like neighbours, and to about 0.03 electron. In our tests an imbalance of under 0.2 electron followed the gradient poorly. In a few test crystals an s electron was worth about −19 mm/s of shift, and a p electron +1."]}, "run_times": {"this_property": ["r²SCAN single point with electric field gradients (18 atoms, 196 k-points): 14 s on 4 vCPUs (AMD EPYC).", "r²SCAN single point (18 atoms, 196 k-points): 24 s on 4 vCPUs (AMD EPYC).", "Together these used 2.5 vCPU-minutes."]}}